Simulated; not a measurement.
{"fragment": "CH3OH", "formula": "CH4O", "covered_by": "Me-amd*, 4 in the cell, or 2.4 a nm²", "abbreviations": {"Me-amd": "N,N'-dimethylacetamidinate, C4H9N2"}, "face": "Ru(10-15)", "about": "Part of a network of reactions for the thermal atomic layer deposition of Ru on itself. The slab was cut from the crystal at rev-vdW-DF2's lattice (a = 2.711, c = 4.276 Å), and is 7.2 Å thick, with its lowest 50% of atoms held. It has narrow (0001) terraces, between steps of both close-packed sorts. In rev-vdW-DF2's tests of this slab with Cl, CO and an adatom, a finer k-mesh than the energies' moved an energy of adsorption by up to 0.01 eV (0.6%), a wider cell (where the site was the same) by 0.01 eV (0.6%), and more held layers by 0.13 eV (7.0%), where the percentages are of those energies' mean size.", "method": "Plane-wave PAW DFT in our DFT code. rev-vdW-DF2 made the structures and vibrations, from starts that learned potentials proposed, and r²SCAN+rVV10, optB88-vdW and RPBE are single points on those structures. optB88-vdW is close kin to rev-vdW-DF2, so their agreement shows little. RPBE has no dispersion, so it binds large fragments too weakly, to the slab and to each other. A star marks what is adsorbed. Energies are electronic, with no zero-point energy unless they say so. PET-MAD ran with D3 dispersion. The slab is Ru100, with its lowest 50 atoms held, in a cell of 1.69 nm² by 25 Å, with a dipole correction. Its k-mesh is 2×2 shifted for structures and 2×2 shifted for energies, which are extrapolated from a Gaussian smearing of 0.2 eV. Each energy had a search for lower electronic states. rev-vdW-DF2's also tested for a magnet, and the other methods have spin only where it found one. In a bond or a structure the slab's atoms are marked (s) and the layer's (l), and z is from the slab's highest atom under the layer alone. Atoms count as bonded within 1.22 times the sum of their covalent radii plus 0.1 Å, and hollows of different stacking aren't told apart. Wavenumbers are with the slab held still, so by the reduced mass the stretch of a bond to one of its atoms is too low, by up to about half where that atom is much the lighter. The layer is held still too, so the stretch of a heavy atom's bond to one of its light atoms can be several times too low. The layer's copies are spectators, and whatever the equation names is added to them. Every structure has that same count, which stay whole on the slab but are arranged anew, and its energy is taken against the layer alone, as its own search arranged it, which needn't be the lowest way. What is added can squeeze the spectators into the rest of a small cell, which can cost more than on a wide face at this coverage. Only a metal atom that is added, bare or in a complex, may bond to spectators, and not if one of its ligands is their like. Any other bond to one counts as another species, and so as another step. Whether such a layer would form, or last at a process's temperature, isn't tested here.", "the_layer_alone_in_rev-vdW-DF2": {"copies_by_their_bonds": {"N to 1 Ru (×2)": 4}}, "known_errors": ["Against 9 binding energies of H, O and small molecules on Ru, Rh and Ir, derived from measurements, the mean absolute error was 0.33 eV (29% of the mean size) in rev-vdW-DF2, 0.49 (43%) in r²SCAN+rVV10, 0.33 (29%) in optB88-vdW and 0.29 (25%) in RPBE. In rev-vdW-DF2, all of them were too strong. RPBE's error is mostly that of NH₃ and two alkanes, which it binds too weakly or not at all. In rev-vdW-DF2, 7 differences between them of over 0.2 eV (0.61 on average) were 25% off, and 100% had the right sign. So rev-vdW-DF2 missed our pass mark (0.2 eV and 25%, with differences under 50% off and 85% right in sign). Trends between faces are barely tested. No measured case had a halogen, a precursor or a large ligand, or was on Mo or a compound.", "That check is of clean faces. Among spectators only two values were checked, water's binding among O on Ru and CO's barrier to burning among O on Rh (with 0.44 of a layer, against the measured 0.5), and the mean absolute error was 0.18 eV (20% of the mean size) in rev-vdW-DF2, 0.33 (37%) in r²SCAN+rVV10, 0.18 (21%) in optB88-vdW and 0.27 (30%) in RPBE. These are too few for a pass.", "A lower arrangement may exist. A fragment that is no step's reactant has seldom had such a start.", "Of 161 random states and tops on covered faces, a search twice as long from another seed found one lower by over 0.1 eV for 29 (18%), by 1.12 eV at most, and only a higher one for 25. It found one for 1 of the 2 that had none.", "In 14 random cases with no spin in the narrower cells, VASP's r²SCAN+rVV10 gave the saddles' heights over their two ends within 0.008 eV of this program's on average (1.0% of their mean size), and 0.04 eV at worst."], "search": "The learned potential PET-MAD relaxed 66 starts, and then 32 changes to the lowest. Some were set aside, as it bonded to a spectator (1 start). Another learned potential relaxed the lowest again. DFT relaxed 4 of the proposed structures.", "reaction": "CH3OH(g) → CH3OH*", "its_energy_eV": {"covered": {"rev-vdW-DF2": -0.69, "r²SCAN+rVV10": -0.84, "optB88-vdW": -0.78, "RPBE": 0.27, "range": "1.11 eV, 172% of their mean size (0.15 eV without RPBE)", "signs": "differ, but only by RPBE's"}, "clean": {"rev-vdW-DF2": -1.02, "r²SCAN+rVV10": -1.19, "optB88-vdW": -1.04, "RPBE": -0.41}}, "rise_from_the_clean_face_eV": {"rev-vdW-DF2": 0.33, "r²SCAN+rVV10": 0.36, "optB88-vdW": 0.26, "RPBE": 0.68, "range": "0.42 eV, 103% of their mean size (0.10 eV without RPBE)", "signs": "agree"}, "in_rev-vdW-DF2": {"bonded": "O to 1 Ru", "bonded_on_the_clean_face": "O to 1 Ru", "bonds_to_the_slab_Å": {"O5–Ru(s)": [2.33]}, "own_bonds_Å": {"C1–H2": 1.1, "C1–H3": 1.11, "C1–H4": 1.1, "C1–O5": 1.44, "O5–H6": 0.99}, "bader_charge_e": -0.02, "bader_charges_e": {"C1": 0.47, "H2": -0.01, "H3": 0.02, "H4": 0.03, "O5": -1.07, "H6": 0.55}, "work_function_eV": {"the_layer_alone": 2.95, "with_it": 2.87}, "wavenumbers_cm-1": "80 121 136 161 214 234 595 978 1044 1124 1293 1396 1419 1432 2881 2955 3041 3256", "to_the_nearest_spectators_Å": ["H6–N(l) 2.64", "H4–N(l) 2.64", "O5–H(l) 2.72"], "structure_Å": "C1 0.00 0.00 2.33; H2 0.52 0.46 3.18; H3 0.54 -0.91 1.99; H4 -1.02 -0.28 2.62; O5 -0.12 0.96 1.27; H6 0.78 1.18 0.92; Ru(s) -1.03 0.35 -0.79; N(l) 3.23 1.42 1.87; N(l) -2.54 -2.34 1.97; H(l) 0.24 3.65 1.47"}, "notes": ["Some of the clean face's values are from a cell of another width."], "run_times": ["a search for a fragment's layers with the learned potential PET-MAD (220 atoms): 7,335 s on 16 vCPUs (AMD EPYC).", "anneals by molecular dynamics, and relaxations with a learned potential, and not DFT (160 atoms): 135 s on one shared H100.", "relaxations with a learned potential, and not DFT, 2 runs (160 to 166 atoms): 2 to 3 s each on one shared H100.", "rev-vdW-DF2 relaxation of a slab in our DFT code, 8 runs (160 to 166 atoms): 344 to 1,105 s each on 16 vCPUs (AMD EPYC, Intel Xeon).", "rev-vdW-DF2 single point on a slab in our DFT code, with a search for lower electronic states, 4 runs (160 to 166 atoms): 194 to 1,004 s each on 16 vCPUs (AMD EPYC, Intel Xeon).", "a search for a fragment's poses with the learned potential PET-MAD (106 atoms): 294 s on 16 vCPUs (Intel Xeon).", "a search for a fragment's poses among spectators with the learned potential PET-MAD (166 atoms): 1,278 s on 16 vCPUs (Intel Xeon).", "r²SCAN+rVV10 single point on a slab in our DFT code, with a search for lower electronic states, 2 runs (160 to 166 atoms): 316 to 477 s each on 16 vCPUs (AMD EPYC, Intel Xeon).", "optB88-vdW single point on a slab in our DFT code, with a search for lower electronic states, 2 runs (160 to 166 atoms): 76 to 80 s each on 16 vCPUs (AMD EPYC).", "RPBE single point on a slab in our DFT code, with a search for lower electronic states, 2 runs (160 to 166 atoms): 51 to 76 s each on 16 vCPUs (AMD EPYC).", "rev-vdW-DF2 force constants of an adsorbate by finite differences in our DFT code (166 atoms): 1,714 s on 16 vCPUs (Intel Xeon)."]}